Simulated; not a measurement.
{"formula": "FeZn5", "space_group": "Cm", "property": "relaxed structure and formation energy", "method": {"name": "r²SCAN", "program": "dft", "known_error": "On magnetic metals in our tests, it missed measured formation enthalpies by 0.08 eV per atom and volumes by 2% on average. Its competing phases and elements may have used any of our builds. Put on one zero, their energies agreed within 0.13 meV per atom in nine of ten, but about one magnetic run in fifty ended in another state."}, "notes": ["A learned potential took the relaxation's first steps, and DFT finished it. No distortion of lower symmetry was looked for, except any that an order of spins or orbitals brings, so the crystal may be unstable against one.", "The hull is built from a list of measured and predicted phases of these elements, in the same method. Most of those were relaxed by a learned potential and then loosely by DFT, which in a few left the potential's cell as it was.", "In our tests the cohesive energies of 22 transition metals missed by 0.4 eV per atom on average, and a compound carries its elements' errors in proportion.", "The states at the Fermi level are averaged over about 0.1 eV.", "A label such as Zn1 counts that element's sites, in the structure's order.", "The formation energy is relative to ferromagnetic bcc Fe and hcp Zn.", "r²SCAN puts the magnetic metals Cr, Fe and Co too low in energy beside many of their compounds, so one that has been made can seem unstable, most of all where that element is among its competing phases. In our tests, the formation energies of CoSb, Co₂P, Zr₂Co, HfCo₂, FeGe, FeSi and Cr₃Si lay about 0.1 to 0.2 eV per atom above measured ones, but those of Pt's alloys with Cr or Fe (CrPt₃, FePt, FePt₃ and Fe₃Pt) lay about as far below.", "r²SCAN can give a metal moments that are too large, or that the real one lacks, and can choose the wrong order."], "caution": "Some of these results are doubtful; see the notes after them.", "values": {"formation_energy_eV_per_atom": 0.013, "energy_above_hull_meV_per_atom": 31, "cohesive_energy_eV_per_atom": 1.99, "band_gap_eV": 0.0, "states_at_fermi_level_per_eV_per_atom": 0.37, "unenhanced_sommerfeld_coefficient_mJ_per_K2_per_mol_of_atoms": 0.87, "density_g_per_cm3": 7.85, "volume_Å3_per_atom": 13.5, "magnetic_order": "ferromagnetic", "kind_of_order_is_decided_in_this_method": false, "net_moment_μB_per_formula_unit": 2.33, "dimensions_of_bonding": 3, "is_polar": true, "nearest_neighbours_Å": {"Fe–Zn": 2.55, "Zn–Zn": 2.59}, "neighbours": {"Fe": "10 Zn at 2.55 to 2.73 Å and 2 Fe at 2.65 Å [anticuboctahedron]", "Zn1": "1 Fe at 2.55 Å and 11 Zn at 2.63 to 2.78 Å [anticuboctahedron]", "Zn2": "10 Zn at 2.63 to 2.74 Å and 2 Fe at 2.66 Å [anticuboctahedron]", "Zn3": "10 Zn at 2.59 to 2.78 Å and 2 Fe at 2.61 Å [anticuboctahedron]", "Zn4": "10 Zn at 2.59 to 2.73 Å and 2 Fe at 2.73 Å [anticuboctahedron]", "Zn5": "9 Zn at 2.63 to 2.69 Å and 3 Fe (1 at 2.64 and 2 at 2.66 Å) [anticuboctahedron]"}, "lowest_mixture_of_other_formulas": [{"formula": "FeZn13", "space_group": "C2/m", "share_of_atoms": 0.597, "formation_energy_eV_per_atom": -0.009, "structure_is_from": "the Materials Project"}, {"formula": "Fe4Zn9", "space_group": "I-43m", "share_of_atoms": 0.403, "formation_energy_eV_per_atom": -0.031, "structure_is_from": "the Materials Project"}], "energy_above_that_mixture_meV_per_atom": 31}, "structure": {"cell": {"a": 9.84, "b": 2.647, "c": 6.407, "beta": 103.81}, "sites": [["Fe", "2a", 0, 0, 0], ["Zn", "2a", 0.0589, 0, 0.6326], ["Zn", "2a", 0.3363, 0, 0.6748], ["Zn", "2a", 0.3967, 0, 0.2786], ["Zn", "2a", 0.6668, 0, 0.3383], ["Zn", "2a", 0.7267, 0, 0.9596]], "relaxed_in": "r²SCAN", "before_relaxation": {"source": "a calculated one from the Alexandria database", "space_group": "Cm", "cell": {"a": 10.046, "b": 2.667, "c": 6.441, "beta": 104.56}, "sites": [["Fe", "2a", 0, 0, 0], ["Zn", "2a", 0.0576, 0, 0.6291], ["Zn", "2a", 0.3379, 0, 0.6786], ["Zn", "2a", 0.3979, 0, 0.2741], ["Zn", "2a", 0.6662, 0, 0.3356], ["Zn", "2a", 0.7226, 0, 0.9579]]}}, "notes_on_the_results": {"notes": ["Another structure of this formula, one from Alexandria in space group Cmmm, lies 16 meV per atom below the crystal. That structure has a formation energy of −0.003 eV per atom and 13.4 Å³ per atom, and is listed with 6 atoms in its primitive cell. On its own mesh of k-points, that structure's gap is zero in r²SCAN.", "The magnetic order is undecided, since the lowest states are too close to rank with confidence."]}, "run_times": {"relaxation_and_ground_state": ["The learned potential PET-OMat, first guess at the structure, which DFT may not use (6 atoms): 12 s on 4 vCPUs (AMD EPYC).", "r²SCAN single point, 3 runs (6 atoms): from 17 s (576 k-points, light settings) to 29 s (576 k-points, spin-polarised, light settings) on 4 vCPUs (Intel Xeon), summing to 75 s.", "r²SCAN single point, 13 runs (spin-polarised): from 12 s (12 atoms, 320 k-points, light settings) to 3.4 min (24 atoms, 320 k-points) on 16 vCPUs (Intel Xeon), summing to 10 min.", "r²SCAN relaxation, 6 runs (spin-polarised): from 40 s (12 atoms, 240 k-points, 5 steps) to 3.8 min (24 atoms, 320 k-points, 5 steps) on 16 vCPUs (Intel Xeon), summing to 8.4 min.", "r²SCAN single point with band energies (6 atoms, 1,280 k-points, bands at 776 k-points, spin-polarised): 48 s on 16 vCPUs (Intel Xeon).", "Together these used 5.3 vCPU-hours."]}}